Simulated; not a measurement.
{"formula": "Hf7SiO16", "space_group": "P-1", "property": "effective masses", "method": {"name": "r²SCAN without spin–orbit coupling or phonons, as the bare bands' conductivity masses, averaged over each edge's carriers at 300 K", "program": "The DFT code and BoltzTraP2 26.3.1"}, "notes": ["A carrier's mass is the harmonic mean over directions.", "The distance to the next band is the least at one k-point, among the states within 0.1 eV of the edge.", "The calculated cell is nearly 2 copies of a smaller one. That folds the bands, so the next band can be the same one, brought from another wavevector.", "The remaining notes are on the crystal's structure and ground state.", "The gap in r²SCAN is typically 20 to 30% too narrow, by our tests."], "caution": "Some of these results are doubtful; see the notes after them.", "values": {"electron_mass_mₑ": 4.4, "electron_masses_by_direction_mₑ": {"at 24° from [110]": 2.8, "at 10° from [1−1−1]": 5.4, "at 9° from [101]": 7.4}, "electron_density_of_states_mass_mₑ": 5.2, "effective_density_of_conduction_states_at_300_K_per_cm3": 3e+20, "distance_to_the_next_conduction_band_eV": 0.03, "hole_mass_mₑ": 4.5, "hole_masses_by_direction_mₑ": {"at 19° from [110]": 1.8, "at 14° from [011]": 13, "at 11° from [1−11]": 21}, "hole_density_of_states_mass_mₑ": 7.4, "effective_density_of_valence_states_at_300_K_per_cm3": 5e+20, "distance_to_the_next_valence_band_eV": 0.01}, "structure": {"cell": {"a": 6.778, "b": 7.879, "c": 10.13, "alpha": 91.28, "beta": 91.38, "gamma": 93.54}, "sites": [["Hf", "2i", -0.0001, 0.2681, 0.2424], ["Hf", "2i", 0.0047, 0.7237, 0.2646], ["Hf", "2i", 0.2452, 0.0355, 0.5164], ["Hf", "2i", 0.2501, 0.0372, 0.031], ["Hf", "2i", 0.255, 0.4814, 0.4837], ["Hf", "2i", 0.2563, 0.4997, 0.9712], ["Hf", "2i", 0.4882, 0.7804, 0.2237], ["Si", "2i", 0.4589, 0.7764, 0.7185], ["O", "2i", 0.0316, 0.9142, 0.8969], ["O", "2i", 0.0339, 0.9264, 0.3871], ["O", "2i", 0.0413, 0.4956, 0.6264], ["O", "2i", 0.0408, 0.4816, 0.1231], ["O", "2i", 0.1595, 0.2502, 0.4117], ["O", "2i", 0.2038, 0.2567, 0.895], ["O", "2i", 0.21, 0.8193, 0.1338], ["O", "2i", 0.2302, 0.8334, 0.6469], ["O", "2i", 0.2852, 0.6742, 0.3538], ["O", "2i", 0.2943, 0.254, 0.6405], ["O", "2i", 0.3035, 0.6758, 0.8326], ["O", "2i", 0.3225, 0.2264, 0.1828], ["O", "2i", 0.4518, 1.0078, 0.881], ["O", "2i", 0.4581, 0.0313, 0.3698], ["O", "2i", 0.4688, 0.5764, 0.1047], ["O", "2i", 0.4824, 0.6113, 0.6058]], "relaxed_in": "r²SCAN", "starting_structure": "a calculated one from the Open Quantum Materials Database"}, "ground_state": {"method": "r²SCAN", "program": "dft", "energy_above_hull_meV_per_atom": 97, "magnetic_order": "none"}, "notes_on_the_results": {"on_the_method": {"known_error": "We have no test on bands as narrow as its electrons' and holes', whose masses depend strongly on the functional, and whose real carriers often hop as small polarons."}}, "run_times": {"this_property": ["r²SCAN single point with band energies, 6 runs (48 atoms, 24 k-points): from 16 s (bands at 1 k-point) to 3.3 min (bands at 320 k-points) on 16 vCPUs (AMD EPYC), summing to 12 min.", "BoltzTraP2, band interpolation and Boltzmann transport (48 atoms, 13 bands, 563 irreducible k-points): 6 s on 4 vCPUs (AMD EPYC).", "Together these used 3.1 vCPU-hours."]}}